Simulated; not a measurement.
{"formula": "Fe2MnSn", "space_group": "I4mm", "property": "magnetocrystalline anisotropy and orbital moments", "method": {"name": "r²SCAN with spin–orbit coupling, in the projected form, by second variation, summed by tetrahedra, without the spins' canting", "program": "dft", "known_error": "On 20 ferromagnetic metals in our tests, given their measured structures and orders, it had the measured easy direction for 16 and the anisotropy constant within a factor of two for 10, but another order can reverse its sign. r²SCAN has no unique form for spins that can tilt. On 60 random magnets with small cells, in the DFT code but with smearing, older PAW data and coarser k-meshes, the spin–orbit part in its multicollinear form, which we trust less, differed from the projected form's by a median of 21%, and had the other sign for 6."}, "notes": ["These values belong to the calculated collinear order, which may well not be the real one, and another order would have others.", "The remaining notes are on the crystal's structure and ground state.", "r²SCAN puts the magnetic metals Cr, Fe and Co too low in energy beside many of their compounds, so one that has been made can seem unstable, most of all where that element is among its competing phases. r²SCAN puts grey tin, the reference for Sn, about 0.1 eV per atom too far below white tin, the metal (against the real difference in Mehl et al., arXiv:2010.07168). So a metal's formation energy can be about 0.1 eV too high for each Sn atom, as our fit to measured intermetallics also finds, with a wide scatter. That changes its energy above the hull only where elemental Sn is a competing phase.", "r²SCAN can give a metal moments that are too large, or that the real one lacks, and can choose the wrong order."], "structure": {"cell": {"a": 3.893, "c": 7.733}, "sites": [["Fe", "4b", 0, 0.5, 0], ["Mn", "2a", 0, 0, 0.2447], ["Sn", "2a", 0, 0, 0.7509]], "relaxed_in": "r²SCAN", "starting_structure": "a calculated one from the Alexandria database"}, "values": {"anisotropy_constant_MJ_per_m3": -0.91, "anisotropy_energy_meV_per_magnetic_atom": -0.11, "easy_plane_at_right_angles_to": "c", "direction_is_clear_of_the_k_point_error": true, "orbital_moments_μB": {"spins along c": {"Fe": 0.065, "Mn": 0.025}, "spins along a": {"Fe": 0.069, "Mn": 0.019}}}, "ground_state": {"method": "r²SCAN", "program": "dft", "energy_above_hull_meV_per_atom": 132, "magnetic_order": "antiferromagnetic", "kind_of_order_is_decided_in_this_method": false}, "notes_on_the_results": {"notes": ["In the calculated order, spins are parallel out to 2.75 Å, and opposed in all of the Fe–Mn pairs at 2.77 Å and in all of the Fe–Fe pairs at 3.87 Å. The real crystal's pattern can be another.", "Spin–orbit coupling is added to the collinear state by second variation. In r²SCAN the spin moments within atomic spheres are Fe ±2.73, Mn ±3.74, Sn ±0.03 μB. The magnetic atoms are taken to be those of Fe and Mn.", "The spins lie in the plane at right angles to c. Along c they cost 0.111 meV per magnetic atom more, so K = −0.91 MJ/m³, to within about 0.11 from the k-points and how they are summed.", "In meV per magnetic atom, the energy along a less that along c is made of −0.032 from spin–orbit coupling in second variation with smearing, +0.026 from removing the smearing and −0.105 from the dipolar fields between the atoms (without a sample's shape). Half the change in each element's spin–orbit energy is Fe +0.017, Mn +0.000, Sn −0.048. That splits what two elements cause together equally between them, and would add up to the first part if second order were exact. The shares leave out what removing the smearing adds, so they are at best a rough guide to which element causes the anisotropy.", "Orbital moments are means over a site's atoms, projected on orthogonalised (Löwdin) atomic orbitals, in second variation, and positive where parallel to the atom's spin.", "The dipolar part is summed over the spin density of the run without spin–orbit coupling. It leaves out each atom's field on itself, taking an atom to be all the points that lie nearest to it. With touching spheres as the atoms, it would be −0.104 meV per magnetic atom, in place of −0.105.", "In its projected form, r²SCAN sees the spin density only along the direction that is being tested, so a tilt of the spins away from that direction has no exchange field. Symmetry lets the spins cant when they lie along some of these directions. The projected form leaves out the energy of that canting, which can exceed the whole anisotropy, and reverse its sign.", "The finest k-mesh has 11,664 points. The directions' energies are summed on it by tetrahedra, which have no smearing but converge more slowly with the k-mesh. The density, the spin and orbital moments and the elements' shares have a Gaussian smearing of 0.1 eV. The PAW data and the cutoff, of 561 eV, are the defaults of the DFT code.", "The anisotropy is for 0 K, and includes the dipolar energy. We haven't tested the orbital moments against measurements. The anisotropy belongs to the distorted crystal, and can be quite different in space group Fm-3m, with which the relaxation began.", "The remaining notes are on the crystal's structure and ground state.", "The crystal's structure is within 0.1 Å of space group I4/mmm.", "The crystal's relaxation began in space group Fm-3m with 4 atoms in the primitive cell, and didn't keep that symmetry."]}, "run_times": {"this_property": ["r²SCAN single point (8 atoms, 432 k-points, spin-polarised): 30 s on 4 vCPUs (Intel Xeon).", "NumPy and SciPy, dipolar sum over the spin density: 4 s on 4 vCPUs (Intel Xeon).", "r²SCAN single point with force-theorem magnetic anisotropy, continued from the converged state, 2 runs (8 atoms, 432 k-points, spin-polarised): 7.5 min (3,456-point k-mesh for the non-self-consistent bands) and 18 min (11,664-point k-mesh for the non-self-consistent bands) on 4 vCPUs (Intel Xeon).", "Together these used 1.8 vCPU-hours."]}}